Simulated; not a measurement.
{"material": "amorphous Ca₀.₆Si₀.₄O₁.₄ on monolayer WSe₂", "family": "amorphous insulators on monolayer channels", "design": {"channel": "WSe2", "host": "Ca", "guest": "Si", "share": 0.4, "nitrogen": 0}, "what": "one periodic stack of amorphous Ca₀.₆Si₀.₄O₁.₄ and monolayer WSe₂, with two interfaces", "formula": "Ca33W12H8O81Se24Si22", "method": "A stack is periodic, with one perfect trigonal prismatic sheet of 12 formula units between the two faces of a film of the insulator. The film was melted and quenched alone by the learned potential PET-MAD, with every mass set to 25 u, and four hydrogens on each face, which extra anions balance (two H₂O in an oxide). Restraints kept it within 21 Å, the anions apart, and each hydrogen on an anion near its face. That potential, with D3's dispersion, laid the sheet on the film and set the stack's height. Then r²SCAN+rVV10 relaxed its atoms for up to about eight steps at Γ, and r²SCAN at one other k-point lined up the sheet and the film's middle by the potentials at their atoms. The insulator's edges are medians over 6 cells of the glass alone, which PET-MAD quenched and r²SCAN relaxed. They are from PBE0 with 1/ε∞ of exact exchange, in one snapshot of PET-MAD's zero-point and 300 K vibrations. The sheet is cut from the 2H crystal, as r²SCAN+rVV10 relaxes that. Its edges are the free sheet's in HSE06, each moved as spin–orbit coupling moves r²SCAN's. The code is our DFT code, but for the crystal, the spin–orbit shifts and the glass's ε∞, which are VASP's.", "check_against_measurements": {"summary": "This method failed its check, against 20 barriers for holes by photoemission on MoS₂ and WS₂ of one or more layers. A change of insulator was 1.31 eV off (root mean square), where 0.5 was allowed and predicting no change gives 1.28. The values were 1.0 eV off, and the worst, one each of TiO₂ and ZnO, 2.5 eV. Three changes of channel on silica were 0.95 eV off, against 0.57. Six conduction edges by internal photoemission were from 0.4 eV too low to 1.4 eV too high. These figures are from before hydrogen was tethered to the anions in the melt. The channel's gap, which the barrier for electrons subtracts, is unchecked, as are the density, the permittivity and the bonds.", "properties": {}}, "caveats": ["The barriers rest on the dipoles of the film's faces, which the potential and the assumed amount of hydrogen set, and the standard errors leave that out. The potential feels no long-range field, and nothing keeps a film unpolarised. So a stack's barriers are for the film's middle, between faces whose own can differ by 2 eV. An insulator that is grown on a sheet may meet it quite differently, and its screening of the sheet's gap isn't included.", "A stack has a gap if r²SCAN gives it over 0.3 eV at its one k-point. The others are averaged in, and the mean is unsound if they are the majority.", "By our own rule, a cell is partly crystallised if its cations' strongest Bragg peak is over half a perfect crystal's. Glassy ones have 0.15 to 0.4 of it, and some lie between.", "The hybrid's gaps of these glasses can miss those of real films by about 2 eV either way. Silica's is 9.9 eV against a measured 8.9 (Afanas'ev and Stesmans, 2000).", "The quick quench leaves defects in some films, such as molecules of water, or silicon with under four anions."], "this_stack": {"electron_barrier_ev": 2.926, "hole_barrier_ev": 2.086, "r2scan_gap_at_one_k_point_ev": 1.893}, "mean_of_all_stacks": {"electron_barrier_ev": 2.675, "hole_barrier_ev": 2.337, "percent_with_a_gap": 100.0}, "partly_crystallised": false, "strongest_bragg_peak_of_the_cations": 0.268, "closest_pair_across_without_hydrogen": {"atoms": "Se–O", "angstrom": 2.86}, "hydrogens_on_no_anion": 0, "quench_ps": 15.0, "structure_from_learned_potential": {"lattice_angstrom": [[11.424, 0.0, 0.0], [-5.712, 9.894, 0.0], [0.0, 0.0, 26.56]], "sites_fractional": [["W", 0.1722, 0.6714, 0.0722], ["Se", 0.8425, 0.3394, 0.0121], ["Se", 0.8387, 0.3382, 0.1363], ["W", 0.3394, 0.0063, 0.0718], ["Se", 0.0049, 0.671, 0.01], ["Se", 0.0074, 0.6737, 0.1351], ["W", 0.1728, 0.1738, 0.0722], ["Se", 0.8385, 0.8388, 0.0103], ["Se", 0.8393, 0.8389, 0.1346], ["W", 0.3394, 0.5054, 0.0729], ["Se", 0.0054, 0.1731, 0.0103], ["Se", 0.0064, 0.1712, 0.1359], ["W", 0.5055, 0.8378, 0.0719], ["Se", 0.1719, 0.504, 0.0103], ["Se", 0.1742, 0.5075, 0.1359], ["W", 0.5061, 0.3396, 0.0729], ["Se", 0.172, 0.0059, 0.0094], ["Se", 0.173, 0.0078, 0.1336], ["W", 0.671, 0.6711, 0.0729], ["Se", 0.3401, 0.3396, 0.0097], ["Se", 0.3391, 0.3386, 0.1357], ["W", 0.8392, 0.0066, 0.0728], ["Se", 0.5058, 0.6712, 0.0097], ["Se", 0.5053, 0.6726, 0.1354], ["W", 0.6731, 0.1725, 0.0727], ["Se", 0.3388, 0.8385, 0.0094], ["Se", 0.3393, 0.8387, 0.1336], ["W", 0.8395, 0.5056, 0.0736], ["Se", 0.5077, 0.1737, 0.0098], ["Se", 0.5053, 0.1716, 0.1347], ["W", 0.0064, 0.8393, 0.0723], ["Se", 0.6736, 0.5052, 0.0106], ["Se", 0.6722, 0.5057, 0.136], ["W", 0.0075, 0.3388, 0.0741], ["Se", 0.6731, 0.0063, 0.0099], ["Se", 0.6702, 0.0042, 0.1348], ["O", 0.1892, 0.0383, 0.5619], ["O", 0.4356, 0.9287, 0.2526], ["Ca", 0.7752, 0.0045, 0.8135], ["Ca", 0.4746, 0.1227, 0.7903], ["O", 0.579, 0.1508, 0.6569], ["O", 0.6425, 0.7659, 0.618], ["O", 0.3515, 0.2113, 0.3761], ["O", 0.8467, 0.7607, 0.4113], ["O", 0.3032, 0.3652, 0.5384], ["Ca", 0.9515, 0.1331, 0.3211], ["O", 0.8559, 0.3794, 0.7377], ["O", 0.3426, 0.6148, 0.5697], ["O", 0.6036, 0.7009, 0.3725], ["Si", 0.4462, 0.8537, 0.7576], ["Si", 0.8007, 0.6639, 0.4641], ["O", 0.0678, 0.0546, 0.8099], ["O", 0.9053, 0.9785, 0.6227], ["Ca", 0.4176, 0.3497, 0.715], ["O", 0.4928, 0.5077, 0.5978], ["O", 0.7015, 0.3204, 0.8172], ["O", 0.1951, 0.8917, 0.2287], ["O", 0.1799, 0.2734, 0.7138], ["O", 0.5844, 0.9951, 0.7722], ["O", 0.7606, 0.5129, 0.4459], ["O", 0.0612, 0.6349, 0.7251], ["Ca", 0.9061, 0.4326, 0.4276], ["O", 0.2465, 0.8461, 0.5441], ["O", 0.2708, 0.9675, 0.3197], ["O", 0.3621, 0.5191, 0.4542], ["Ca", 0.8294, 0.8319, 0.5511], ["O", 0.358, 0.0878, 0.7188], ["Ca", 0.393, 0.0256, 0.3917], ["Ca", 0.6661, 0.6739, 0.7644], ["O", 0.7558, 0.3086, 0.3038], ["O", 0.588, 0.7129, 0.2751], ["O", 0.6835, 0.6828, 0.4903], ["O", 0.4183, 0.247, 0.6405], ["Si", 0.1633, 0.6975, 0.3829], ["Si", 0.5707, 0.6064, 0.3183], ["O", 0.5149, 0.9485, 0.5506], ["O", 0.8891, 0.1315, 0.751], ["Ca", 0.4953, 0.837, 0.3128], ["O", 0.8328, 0.1972, 0.8533], ["Si", 0.3958, 0.9192, 0.5108], ["O", 0.914, 0.2591, 0.5808], ["Ca", 0.6607, 0.3809, 0.6397], ["Ca", 0.8017, 0.854, 0.2528], ["Ca", 0.5405, 0.7455, 0.4614], ["O", 0.0745, 0.8053, 0.6207], ["O", 0.0633, 0.3233, 0.4988], ["O", 0.6005, 0.059, 0.338], ["Ca", 0.9393, 0.6122, 0.5728], ["O", 0.61, 0.5572, 0.6845], ["Si", 0.7617, 0.8288, 0.3861], ["Si", 0.8192, 0.3295, 0.8582], ["Ca", 0.3176, 0.2494, 0.2927], ["Si", 0.3433, 0.4802, 0.5831], ["Ca", 0.6247, 0.1354, 0.2505], ["Si", 0.2008, 0.9185, 0.589], ["O", 0.6869, 0.9915, 0.6486], ["O", 0.7639, 0.6289, 0.6062], ["O", 0.5982, 0.3178, 0.7341], ["Si", 0.7372, 0.4087, 0.7642], ["Si", 0.9935, 0.8805, 0.8032], ["O", 0.4153, 0.0576, 0.4845], ["Si", 0.2057, 0.1897, 0.3947], ["Ca", 0.7255, 0.1382, 0.7113], ["O", 0.7888, 0.5657, 0.7635], ["O", 0.8583, 0.228, 0.377], ["O", 0.894, 0.5028, 0.6513], ["Ca", 0.0978, 0.9413, 0.4756], ["Si", 0.4259, 0.1192, 0.6632], ["O", 0.3813, 0.8036, 0.4724], ["O", 0.6718, 0.5464, 0.3202], ["Si", 0.3466, 0.3818, 0.4777], ["Ca", 0.4586, 0.8191, 0.6204], ["O", 0.0937, 0.093, 0.2713], ["Ca", 0.4084, 0.2263, 0.5546], ["O", 0.4744, 0.3597, 0.4751], ["O", 0.9282, 0.7529, 0.2622], ["O", 0.7996, 0.0643, 0.2511], ["O", 0.3767, 0.2578, 0.8245], ["O", 0.3305, 0.5338, 0.7063], ["Ca", 0.2643, 0.5011, 0.3756], ["O", 0.0263, 0.64, 0.3476], ["Ca", 0.6862, 0.1368, 0.5829], ["O", 0.0623, 0.4162, 0.6879], ["Ca", 0.0079, 0.0536, 0.7164], ["Si", 0.7167, 0.2119, 0.3545], ["O", 0.9293, 0.7311, 0.5029], ["Si", 0.9754, 0.4913, 0.6985], ["O", 0.7796, 0.8427, 0.703], ["Ca", 0.0567, 0.1636, 0.5667], ["O", 0.9566, 0.0122, 0.5075], ["O", 0.2198, 0.5226, 0.7962], ["Si", 0.9416, 0.3313, 0.5266], ["O", 0.2211, 0.2474, 0.4522], ["O", 0.4197, 0.4801, 0.3261], ["Si", 0.1952, 0.4014, 0.6839], ["Ca", 0.8528, 0.5407, 0.2959], ["O", 0.3297, 0.9809, 0.629], ["O", 0.7318, 0.9194, 0.4236], ["Ca", 0.2142, 0.8567, 0.7103], ["O", 0.4168, 0.1468, 0.2508], ["Si", 0.7608, 0.9042, 0.6512], ["O", 0.3243, 0.8567, 0.7878], ["O", 0.056, 0.8145, 0.8382], ["O", 0.8078, 0.2459, 0.49], ["O", 0.0845, 0.0366, 0.3988], ["O", 0.3013, 0.7185, 0.3544], ["Ca", 0.1139, 0.6648, 0.814], ["Ca", 0.8945, 0.7035, 0.6892], ["Ca", 0.0209, 0.3199, 0.7936], ["O", 0.1606, 0.2735, 0.3571], ["O", 0.228, 0.387, 0.6248], ["O", 0.6478, 0.2641, 0.3965], ["Ca", 0.2088, 0.5865, 0.4981], ["O", 0.4428, 0.4887, 0.7842], ["O", 0.7501, 0.3343, 0.9121], ["Si", 0.3582, 0.5631, 0.7688], ["Si", 0.6269, 0.6158, 0.6285], ["O", 0.1793, 0.8325, 0.4106], ["Ca", 0.6295, 0.2811, 0.4827], ["Ca", 0.565, 0.4091, 0.3917], ["Si", 0.3332, 0.9856, 0.2644], ["O", 0.8359, 0.8418, 0.8097], ["O", 0.8412, 0.9025, 0.3352], ["O", 0.6268, 0.2942, 0.5641], ["Ca", 0.0466, 0.8643, 0.3434], ["O", 0.1281, 0.5663, 0.4194], ["O", 0.9604, 0.458, 0.843], ["O", 0.0306, 0.8736, 0.7427], ["O", 0.9836, 0.4902, 0.5219], ["O", 0.4053, 0.835, 0.699], ["Ca", 0.9108, 0.1239, 0.451], ["O", 0.4738, 0.7271, 0.7741], ["H", 0.215, 0.8406, 0.2047], ["H", 0.1024, 0.0474, 0.2423], ["H", 0.0144, 0.7921, 0.2447], ["H", 0.8527, 0.1079, 0.2215], ["H", 0.4027, 0.3535, 0.8127], ["H", 0.358, 0.2575, 0.8598], ["H", 0.7444, 0.4148, 0.9165], ["H", 0.1645, 0.1021, 0.8142]]}, "structure_after_r2scan": {"lattice_angstrom": [[11.424, 0.0, 0.0], [-5.712, 9.894, 0.0], [0.0, 0.0, 26.56]], "sites_fractional": [["W", 0.2096, 0.689, 0.0681], ["Se", 0.8802, 0.3564, 0.0061], ["Se", 0.8763, 0.3555, 0.1317], ["W", 0.3763, 0.023, 0.0683], ["Se", 0.0428, 0.6892, 0.0052], ["Se", 0.0424, 0.6886, 0.1308], ["W", 0.2097, 0.1896, 0.068], ["Se", 0.8767, 0.8562, 0.0057], ["Se", 0.8766, 0.8568, 0.1312], ["W", 0.3773, 0.5232, 0.0685], ["Se", 0.0429, 0.19, 0.0054], ["Se", 0.0435, 0.1886, 0.1316], ["W", 0.5428, 0.8553, 0.0678], ["Se", 0.2099, 0.522, 0.0057], ["Se", 0.2113, 0.5239, 0.1316], ["W", 0.5434, 0.3556, 0.0684], ["Se", 0.2098, 0.0229, 0.0051], ["Se", 0.2106, 0.025, 0.1308], ["W", 0.7094, 0.6893, 0.0685], ["Se", 0.3772, 0.3565, 0.0055], ["Se", 0.3765, 0.3557, 0.1313], ["W", 0.8765, 0.0234, 0.0682], ["Se", 0.5434, 0.6889, 0.0052], ["Se", 0.5433, 0.6901, 0.1315], ["W", 0.7106, 0.1901, 0.0678], ["Se", 0.3759, 0.8559, 0.0051], ["Se", 0.3767, 0.8559, 0.1307], ["W", 0.8767, 0.522, 0.0683], ["Se", 0.5432, 0.1892, 0.0053], ["Se", 0.5439, 0.189, 0.131], ["W", 0.044, 0.8567, 0.0684], ["Se", 0.7101, 0.5228, 0.0058], ["Se", 0.7098, 0.5223, 0.1313], ["W", 0.0444, 0.3561, 0.0693], ["Se", 0.7101, 0.023, 0.0049], ["Se", 0.7083, 0.0223, 0.1304], ["O", 0.1801, 0.0349, 0.5636], ["O", 0.4257, 0.9208, 0.2547], ["Ca", 0.7642, 0.0016, 0.8164], ["Ca", 0.4659, 0.1202, 0.7914], ["O", 0.5713, 0.1483, 0.6585], ["O", 0.6344, 0.7632, 0.6188], ["O", 0.3415, 0.2051, 0.3784], ["O", 0.8381, 0.7553, 0.4122], ["O", 0.2926, 0.3621, 0.5397], ["Ca", 0.9416, 0.1255, 0.3232], ["O", 0.8454, 0.3766, 0.7393], ["O", 0.3336, 0.6127, 0.5702], ["O", 0.5939, 0.6935, 0.3733], ["Si", 0.4376, 0.8511, 0.7592], ["Si", 0.792, 0.6593, 0.4651], ["O", 0.0589, 0.0511, 0.8121], ["O", 0.8978, 0.9745, 0.6235], ["Ca", 0.4084, 0.3471, 0.7163], ["O", 0.4821, 0.5041, 0.5995], ["O", 0.6922, 0.3193, 0.8191], ["O", 0.1884, 0.8808, 0.2256], ["O", 0.1709, 0.2696, 0.7148], ["O", 0.5758, 0.9925, 0.7739], ["O", 0.7516, 0.508, 0.4473], ["O", 0.0521, 0.632, 0.7268], ["Ca", 0.8955, 0.426, 0.429], ["O", 0.237, 0.8421, 0.5454], ["O", 0.2606, 0.9744, 0.3169], ["O", 0.3508, 0.5124, 0.4546], ["Ca", 0.8212, 0.8268, 0.5521], ["O", 0.3493, 0.084, 0.72], ["Ca", 0.3813, 0.0188, 0.3915], ["Ca", 0.657, 0.672, 0.7652], ["O", 0.7468, 0.3018, 0.3041], ["O", 0.5788, 0.7051, 0.2757], ["O", 0.6747, 0.6786, 0.4911], ["O", 0.4103, 0.2444, 0.6422], ["Si", 0.1545, 0.6932, 0.383], ["Si", 0.5615, 0.5989, 0.3192], ["O", 0.5052, 0.9457, 0.5515], ["O", 0.8798, 0.1284, 0.754], ["Ca", 0.4894, 0.8312, 0.3145], ["O", 0.8203, 0.1944, 0.8568], ["Si", 0.3855, 0.9142, 0.5115], ["O", 0.9063, 0.2552, 0.5821], ["Ca", 0.6525, 0.3785, 0.6411], ["Ca", 0.7928, 0.8464, 0.2536], ["Ca", 0.5302, 0.7398, 0.4623], ["O", 0.0664, 0.8016, 0.6223], ["O", 0.0527, 0.3184, 0.4988], ["O", 0.5894, 0.0545, 0.3392], ["Ca", 0.9312, 0.6082, 0.574], ["O", 0.6011, 0.5547, 0.6857], ["Si", 0.7519, 0.8218, 0.3868], ["Si", 0.8098, 0.3288, 0.8598], ["Ca", 0.306, 0.2308, 0.2945], ["Si", 0.3332, 0.4776, 0.5842], ["Ca", 0.6148, 0.1276, 0.2525], ["Si", 0.1925, 0.915, 0.5903], ["O", 0.6795, 0.989, 0.6499], ["O", 0.7541, 0.6248, 0.607], ["O", 0.588, 0.3151, 0.7359], ["Si", 0.7274, 0.4064, 0.7658], ["Si", 0.9835, 0.8772, 0.8052], ["O", 0.4035, 0.0513, 0.4846], ["Si", 0.1953, 0.1841, 0.3964], ["Ca", 0.7176, 0.1351, 0.7129], ["O", 0.78, 0.5639, 0.7648], ["O", 0.848, 0.2207, 0.3779], ["O", 0.8856, 0.5002, 0.6527], ["Ca", 0.0895, 0.9386, 0.4765], ["Si", 0.4179, 0.1161, 0.6646], ["O", 0.3707, 0.7979, 0.4733], ["O", 0.665, 0.5418, 0.3214], ["Si", 0.3359, 0.376, 0.4789], ["Ca", 0.451, 0.8177, 0.6219], ["O", 0.0804, 0.0887, 0.2702], ["Ca", 0.3989, 0.2241, 0.5566], ["O", 0.4645, 0.3553, 0.4766], ["O", 0.9191, 0.7457, 0.2611], ["O", 0.7865, 0.0542, 0.2528], ["O", 0.3705, 0.2556, 0.8267], ["O", 0.3205, 0.5305, 0.7079], ["Ca", 0.2549, 0.4954, 0.3757], ["O", 0.0204, 0.638, 0.3466], ["Ca", 0.6777, 0.134, 0.584], ["O", 0.0519, 0.4117, 0.6904], ["Ca", 0.998, 0.0502, 0.7186], ["Si", 0.7078, 0.2071, 0.3553], ["O", 0.9211, 0.7277, 0.5038], ["Si", 0.9656, 0.4881, 0.7004], ["O", 0.772, 0.8402, 0.7039], ["Ca", 0.0472, 0.1587, 0.5678], ["O", 0.9461, 0.0072, 0.5086], ["O", 0.2108, 0.52, 0.798], ["Si", 0.9322, 0.3265, 0.5277], ["O", 0.2105, 0.2394, 0.4543], ["O", 0.4114, 0.4713, 0.3274], ["Si", 0.1853, 0.398, 0.6854], ["Ca", 0.8444, 0.5342, 0.2967], ["O", 0.3221, 0.9782, 0.6301], ["O", 0.7209, 0.9131, 0.4237], ["Ca", 0.2055, 0.8538, 0.7117], ["O", 0.4077, 0.1388, 0.2458], ["Si", 0.7531, 0.9013, 0.652], ["O", 0.3157, 0.8545, 0.7895], ["O", 0.0444, 0.8103, 0.8407], ["O", 0.7966, 0.2398, 0.4919], ["O", 0.0731, 0.0309, 0.3992], ["O", 0.2936, 0.7155, 0.355], ["Ca", 0.1048, 0.6632, 0.8153], ["Ca", 0.8868, 0.7019, 0.6901], ["Ca", 0.0115, 0.3181, 0.7954], ["O", 0.1509, 0.268, 0.3587], ["O", 0.2171, 0.3863, 0.6259], ["O", 0.6417, 0.2625, 0.3971], ["Ca", 0.1985, 0.581, 0.4985], ["O", 0.4334, 0.4856, 0.7857], ["O", 0.7451, 0.343, 0.9139], ["Si", 0.3489, 0.5602, 0.7704], ["Si", 0.6175, 0.6126, 0.6296], ["O", 0.1704, 0.8296, 0.4097], ["Ca", 0.617, 0.2728, 0.4838], ["Ca", 0.5559, 0.4053, 0.3932], ["Si", 0.3233, 0.9795, 0.2621], ["O", 0.8262, 0.8396, 0.8112], ["O", 0.8313, 0.8942, 0.3357], ["O", 0.6166, 0.2897, 0.5654], ["Ca", 0.0363, 0.8585, 0.3437], ["O", 0.1179, 0.5619, 0.4195], ["O", 0.9514, 0.4553, 0.8435], ["O", 0.0216, 0.8702, 0.7449], ["O", 0.974, 0.4854, 0.5229], ["O", 0.3971, 0.8331, 0.7006], ["Ca", 0.8975, 0.1175, 0.4524], ["O", 0.4643, 0.7242, 0.7758], ["H", 0.2036, 0.8145, 0.2092], ["H", 0.0882, 0.0462, 0.24], ["H", 0.0058, 0.7824, 0.2442], ["H", 0.8432, 0.1013, 0.2243], ["H", 0.395, 0.3507, 0.8149], ["H", 0.3545, 0.2554, 0.8624], ["H", 0.7332, 0.4207, 0.9137], ["H", 0.1557, 0.0975, 0.8164]]}, "definitions": "The barrier for holes is the channel's valence edge less the insulator's, and that for electrons is the insulator's conduction edge less the channel's. By our own rule, the glass's valence edge passes over one filled level for every 20 anions, which in oxides usually puts it 0.2 to 0.7 eV under the highest, and with nitrogen can put it further. Its conduction edge passes over up to as many empty levels that are spread over fewer than ten atoms.", "run_times": ["r²SCAN and HSE06 on the channel in our DFT code, 2 runs (3 to 12 atoms): 24 to 45 s each on 16 vCPUs (AMD EPYC, Intel Xeon).", "melt, quench and vibrations of the glass with PET-MAD, 6 runs (113 atoms): 1,828 to 2,548 s each on 4 vCPUs (AMD EPYC).", "r²SCAN relaxation of the glass in our DFT code, 6 runs (113 atoms): 233 to 663 s each on 16 vCPUs (AMD EPYC, Intel Xeon).", "levels of the glass in our DFT code, once with HSE06 and twice with dielectric-dependent PBE0, 6 runs (113 atoms): 206 to 513 s each on 16 vCPUs (AMD EPYC, Intel Xeon).", "melt and quench of the film with PET-MAD, 16 runs (144 atoms): 1,176 to 3,022 s each on 4 vCPUs (AMD EPYC, Intel Xeon).", "relaxation of the sheet on the film with PET-MAD and D3, 16 runs (180 atoms): 320 to 656 s each on 4 vCPUs (AMD EPYC, Intel Xeon).", "r²SCAN+rVV10 relaxation of the stack in our DFT code, 16 runs (180 atoms): 82 to 363 s each on 16 vCPUs (AMD EPYC, Intel Xeon)."]}